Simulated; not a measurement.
{"formula": "Ni4PdIn", "space_group": "F-43m", "property": "orbital make-up of the electronic states", "method": {"name": "r²SCAN, with Löwdin's projections of the states", "program": "our DFT code", "known_error": "In our tests on 61 crystals, our DFT code and VASP agreed within 0.05 eV on a centre and 1 point on a share nine times in ten, but another choice of orbitals often changes a share by 10 to 60% of itself, and typically moves a centre by 0.1 eV, or by 0.3 for an early metal's d and 0.7 for a metal's p."}, "notes": ["Our DFT code projects the states on free atoms' orbitals, made orthogonal by Löwdin's method, and our own script averages over energy, so counts and shares are approximate.", "A shell's centre is the mean energy of the middle 80% of its filled states, over all its element's atoms, and its marks are the means around their 10% and 90% points. Its count includes its share of the bonds, so a formally empty shell has one too.", "Energies are from the Fermi level, and states are counted down to −12 eV, or −17 for In 5s and In 5p. A shell may have gaps between its marks, so its centre is a mean and needn't be a level. Weight in a distant band can pull a mark far out, and the centre too.", "Densities of states are of both spins, and are converged to about 5%, except beside narrow peaks and in dips. Those at the Fermi level are averaged over about 0.1 eV, so beside a steep edge they take in its tail.", "The rest of the states lies in shells that aren't named, such as most elements' outer s, or in no orbital, as between the atoms. Most metals' empty p shells aren't projected on, so their neighbours' counts and shares take in part of that weight.", "These states are calculated without spin–orbit coupling, which would split In 5p."], "caution": "The crystal's structure or ground state is in some doubt; see the notes after the results.", "values": {"filled_shells": {"Ni 3d": {"electrons_per_atom": 8.9, "centre_eV": -1.82, "lower_mark_eV": -3.8, "upper_mark_eV": -0.5}, "Pd 4d": {"electrons_per_atom": 9.4, "centre_eV": -3.0, "lower_mark_eV": -4.7, "upper_mark_eV": -0.8}, "In 5s": {"electrons_per_atom": 1.2, "centre_eV": -7.08, "lower_mark_eV": -8.7, "upper_mark_eV": -3.7}, "In 5p": {"electrons_per_atom": 2.5, "centre_eV": -4.07, "lower_mark_eV": -6.5, "upper_mark_eV": -1.6}}, "states_at_the_fermi_level_per_eV_per_atom": 0.74, "mean_states_per_eV_per_atom_in_ranges_from_the_fermi_level": {"−1.5 to 0 eV": 2.13, "−0.3 to 0 eV": 1.06, "0 to 0.3 eV": 0.68, "0 to 1.5 eV": 0.53}, "shares_at_the_fermi_level_percent": {"Ni 3d": 76, "Pd 4d": 7, "In 5p": 5, "In 5s": 2, "the rest": 10}, "states_at_the_fermi_level_per_eV_per_atom_of_its_element": {"Ni 3d": 0.84, "Pd 4d": 0.32, "In 5s": 0.076, "In 5p": 0.2}}, "structure": {"cell": {"a": 6.726}, "sites": [["Ni", "16e", 0.6254, 0.6254, 0.6254], ["Pd", "4a", 0, 0, 0], ["In", "4c", 0.25, 0.25, 0.25]], "relaxed_in": "r²SCAN", "starting_structure": "a calculated one from the Alexandria database"}, "ground_state": {"method": "r²SCAN", "program": "our DFT code", "energy_above_hull_meV_per_atom": 128, "magnetic_order": "ferromagnetic"}, "notes_on_the_results": {"notes": ["Within 1.5 eV of the Fermi level the density of states, per eV and atom and averaged over about 0.1 eV, is highest (3.13) at −0.95 eV. It stays above half of that from −1.33 to −0.28 eV. Within 1.5 eV of the Fermi level it is lowest (0.32) at +1.25 eV.", "The remaining notes are on the crystal's structure and ground state.", "DFT often gives a metal weak moments that the real one lacks, so this one's may not be real."]}, "run_times": {"this_property": ["Our DFT code, r²SCAN single point with density of states (6 atoms, 9×9×9 k-mesh, 17×17×17 k-mesh for the density of states, spin-polarised): 94 s on 4 vCPUs (Intel Xeon)."]}}